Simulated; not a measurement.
{"formula": "NaAmW2O8", "space_group": "I-4", "property": "magnetic ground state among collinear orders", "method": {"name": "r²SCAN", "program": "dft", "known_error": "On compounds of Ce, Yb and the actinides in our tests, it told rightly whether a magnet has a net moment or is an antiferromagnet in 29 of 41, and gave moments to 30 of 43 that have no magnetic order."}, "notes": ["The moments are spins alone, and a site's is that within a sphere whose radius is about 0.4 of its atom's shortest bond.", "The values with spin–orbit coupling rest on a further run, with no atom moved and the spins started along c. All the others leave it out.", "Nearly all the compounds of Am from which the hull is built are copies of like elements' compounds, so a missing competing phase is likelier than usual.", "A partly filled 5f shell has several states in r²SCAN, and a calculation can end in one that is up to 0.1 eV per atom above the lowest, with another gap and another ranking of the magnetic orders. In our tests against measurement, r²SCAN bound trivalent americium too weakly, by about 0.8 eV for each Am atom, and tetravalent by 0.4. So it can make americium divalent where it really isn't.", "The moments on americium are the spins alone, without the orbital moment. In trivalent americium, the usual kind, the orbital moment cancels the spin, so americium may really have no moment.", "r²SCAN puts the filled 5f levels of americium too high and the empty ones too low, so the real gap may be much wider than r²SCAN's, as it was by 1.5 to 2 eV in our tests of three dioxides.", "The ground state's two gaps alone don't show whether spin–orbit coupling has inverted the bands.", "With spin–orbit coupling a gap in r²SCAN is usually too narrow, unless the bands are inverted, so it needn't be nearer the real one than the gap without."], "caution": "Some of these results are doubtful; see the notes after them.", "structure": {"cell": {"a": 5.288, "c": 11.351}, "sites": [["Na", "2a", 0, 0, 0], ["Am", "2c", 0, 0.5, 0.25], ["W", "2b", 0, 0, 0.5], ["W", "2d", 0, 0.5, 0.75], ["O", "8g", 0.1489, 0.2367, 0.4113], ["O", "8g", 0.1577, 0.7387, 0.8343]], "relaxed_in": "r²SCAN", "starting_structure": "a guess, made by putting other elements into another crystal's structure, with its cell estimated from like compounds, by learned potentials and a fit to DFT's volumes"}, "values": {"magnetic_order": "ferromagnetic", "kind_of_order_is_decided_in_this_method": false, "net_moment_μB_per_formula_unit": 6.0, "magnetisation_T": 0.44, "site_moments_μB": {"Am": 5.51}, "with_spin_orbit": {"sizes_of_spin_moments_μB": {"Am": 5.34}, "net_spin_moment_μB_per_formula_unit": 5.84}, "without_it_on_the_same_k_points": {"sizes_of_spin_moments_μB": {"Am": 5.51}, "net_spin_moment_μB_per_formula_unit": 6.0}, "list_of_orders": [{"order": "spins opposed in none of the Am–Am pairs at 5.29 Å and all at 6.80 Å", "energy_meV_per_magnetic_atom": -0.1}, {"order": "parallel spins", "energy_meV_per_magnetic_atom": 0}, {"order": "spins opposed in half of the Am–Am pairs at 5.29 Å and half at 6.80 Å", "energy_meV_per_magnetic_atom": 0.4}, {"order": "spins opposed in all of the Am–Am pairs at 5.29 Å and half at 6.80 Å", "energy_meV_per_magnetic_atom": 0.8}]}, "ground_state": {"method": "r²SCAN", "program": "dft", "energy_above_hull_meV_per_atom": 0}, "notes_on_the_results": {"notes": ["By their coarse meshes of k-points, the list's energies can be several meV off.", "The lowest orders that were compared lie within 1 meV per magnetic atom of each other, so in this method the crystal would order only below about 10 K, if at all, unless other pairs of spins couple more strongly.", "The magnetic order is undecided, since the lowest states are too close to rank with confidence. One of them has opposed spins and no net moment, and the values are for another.", "No state is clearly lower than this one, of those found from four collinear starts. The list's distances and energies, per Am, are from rougher runs with fewer k-points, on the structure relaxed from parallel spins. With the full k-points, and relaxed only where that promised a gain, the best other state lies 0.1 meV per Am lower. That is so slight that parallel spins are shown by convention. In the rougher runs, an opposed order at +0.8 meV per Am has a gap in r²SCAN that is 0.09 eV wider than parallel spins'."]}}